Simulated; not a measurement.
{"formula": "Sr3Fe3SbSi2O14", "space_group": "P321", "property": "band gap and magnetic moments under pressure", "method": {"name": "r²SCAN+U (U = 2.5 eV on Fe), from cells of slightly less and more volume with the shape and atoms relaxed, at 0 K", "program": "dft", "known_error": "In our tests of r²SCAN on nine mostly stiff crystals without moments, the gap's dE/d ln V was on average 1.0 eV from the measured one and its dE/dP 7 meV per GPa, though a soft crystal's error per GPa can be many times that, and those tests say nothing of a magnet's slopes."}, "notes": ["The slopes leave out spin–orbit coupling, which can change them.", "The remaining notes are on the crystal's structure and ground state.", "In our tests on oxides, the gap in r²SCAN with a U missed measured ones by 0.5 eV on average, and was about as often too wide as too narrow.", "r²SCAN+U can choose the wrong magnetic order, or give one to a crystal that really has none."], "caution": "Some of these results are doubtful; see the notes after them.", "structure": {"cell": {"a": 8.329, "c": 5.166}, "sites": [["Sr", "3e", 0.4324, 0, 0], ["Fe", "3f", 0.7515, 0, 0.5], ["Sb", "1a", 0, 0, 0], ["Si", "2d", "1/3", "2/3", 0.4628], ["O", "2d", "1/3", "2/3", 0.7726], ["O", "6g", 0.0888, 0.2201, 0.7731], ["O", "6g", 0.168, 0.6932, 0.3315]], "relaxed_in": "r²SCAN+U (U = 2.5 eV on Fe)", "starting_structure": "a calculated one from the Materials Cloud three-dimensional crystals database, as copied in the data set Massive Atomic Diversity"}, "values": {"gap_slope_with_pressure_meV_per_GPa": -2.1, "gap_slope_with_log_volume_eV": 0.22, "least_direct_gap_slope_with_log_volume_eV": 0.23, "log_moment_slope_with_log_volume": 0.06, "hydrostatic_bulk_modulus_GPa": 101}, "ground_state": {"method": "r²SCAN+U", "program": "dft", "energy_above_hull_meV_per_atom": 0, "band_gap_eV": 2.98, "band_gap_with_spin_orbit_eV": 2.98, "magnetic_order": "ferrimagnetic", "kind_of_order_is_decided_in_this_method": false}, "notes_on_the_results": {"notes": ["With 2% less and more volume (steps of 0.02 in ln V), and the shape and atoms relaxed, in the same magnetic order, the pressure changes by +2.10 and −1.93 GPa, which is a bulk modulus of 101 GPa. Each 1% of volume changes a by 0.40% and c by 0.21%.", "The r²SCAN+U gap changes by −7 meV when squeezed and by +2 meV when stretched, so dE/d ln V is 0.22 eV and dE/dP is −2.1 meV per GPa. The two sides differ, so that slope is rough.", "The least direct gap changes by −6 meV when squeezed and by +3 meV when stretched, so its dE/d ln V is 0.23 eV and its dE/dP is −2.3 meV per GPa. The two sides differ, so that slope is rough.", "The integral of the spin density's size, which is 0.64 μB per atom, changes by −0.12% when squeezed and by +0.11% when stretched, so d ln m/d ln V is 0.06. The net moment doesn't change.", "A slope of under 1 eV in the volume is within the method's error, so even its sign is unsure.", "The remaining notes are on the crystal's structure and ground state.", "The magnetic order is undecided, since most of the net moment is that of Fe spins, alone or in chains or layers, on which the other spins' couplings largely cancel, and no order was obtained that differs only in that these alternate.", "A non-collinear magnetic order, of which none was calculated, is likely to be lower."]}, "run_times": {"this_property": ["r²SCAN+U relaxation in a fixed cell, 7 runs (23 atoms, 175 k-points, spin-polarised): from 86 s (4 steps) to 2.7 min (6 steps) on 16 vCPUs (AMD EPYC), summing to 15 min.", "r²SCAN+U single point with band energies, 3 runs (23 atoms, 175 k-points, bands at 41 k-points, spin-polarised): 56 to 64 s each on 16 vCPUs (AMD EPYC), summing to 3.0 min.", "Together these used 4.8 vCPU-hours."]}}